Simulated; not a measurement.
{"material": "Fm-3m ZrO₂(111) on monolayer WS₂", "what": "A dielectric film's permittivity, and the inverse capacitance of its ideal interface, calculated in r²SCAN+rVV10", "check_against_measurements": "The interface capacitance from this method failed its check against measurements, so it is only an ideal, abrupt interface's and shouldn't be taken for a real device's. On six measured capacitors it did worse than guessing, being about 60 m²/F too low for two of amorphous Al₂O₃, for which sapphire stood in, and from 7 too low to 9 too high for the others. The permittivities were far better than guessing, but also missed the bars that were set beforehand: the static one through a few crystals with soft modes, and the electronic one narrowly.", "cell": {"method": "Both lattices are from r²SCAN+rVV10 in VASP, and the channel is strained to fit the film. This is the pair's smallest fit, whose faces needn't be those that would grow. The learned potential PET-MAD, with D3's dispersion, relaxed 32 placings and chose the endings and how the two lie, on a thicker channel that was then cut to one layer. r²SCAN+rVV10 in our DFT code then relaxed the stack to 0.01 eV/Å, within any symmetry that it nearly had, and with the channel's furthest plane of atoms held where that potential left it. The DFT runs have no spin. It wasn't searched for unstable modes, and nothing tests whether the two would react.", "film": {"bulk_lattice_lengths_A": [5.081, 5.081, 5.081], "atoms": 72, "thickness_between_outer_atoms_A": 22.0, "plane_at_the_interface_before_relaxing": "3 O"}, "channel": {"bulk_lattice_lengths_A": [3.167, 3.167, 12.419], "atoms": 12, "thickness_between_outer_atoms_A": 3.2, "plane_at_the_interface_before_relaxing": "4 S", "strain_in_the_plane": "−1.8% and −1.8%"}, "shortest_distance_across": "3.17 Å, from the channel's S to the film's O"}, "warnings": ["The film meets the channel with a bare cut of its crystal, whose atoms lack neighbours. A real, passivated face may lie further off, and each Å of vacuum adds 11.3 m²/F."], "definitions": "The permittivity is along the film's normal. For a film of thickness t, 1/C per area is t/(ε ε₀) plus this one interface's inverse capacitance, and a capacitor's other interface adds its own. t counts from where the film would begin if all its atoms had the density of its middle, and each Å by which that plane is moved into the film adds 11.29/ε m²/F. A negative value only means that the film acts thinner than t. The added oxide thickness is the same quantity in Å of SiO₂. The channel's quantum capacitance is left out, and is a further term in series, which can be far larger. Here t counts from 2.25 Å above the channel's highest atom. Our DFT code's own output counts t from the input's dielectric_boundary, midway between the two sides, so it prints another value.", "with_relaxed_ions": {"method": "r²SCAN+rVV10, on 6×6 k-points with 0.026 eV of Fermi–Dirac smearing. A charged sheet over the film draws in 3×10¹² electrons per cm², and the values come from a straight line through the potential's change in the film. The ions relax in its field, at 0 K, with the film free along its normal and in shear but clamped in its plane. Constant forces cancel those that the first relaxation left.", "program": "Our DFT code (PAW, 500 eV)", "known_error": "The permittivity was a median of 4% from measurements at room temperature, on 39 crystals, but four of the five measured above 30 came out 18 to 110% too high. The inverse capacitance failed its check, and in trials on about 40 stacks a thicker film, a tighter relaxation or an electrode's finer k-mesh moved it by up to 0.8 m²/F, but for one that then fell into another structure.", "warnings": ["Some of these results are doubtful; see the notes after them."], "errors_from_the_lines_bend_and_any_leak_alone": {"permittivity": 0.2, "inverse_capacitance_m2_per_F": 0.02}, "static_permittivity": 37.4, "inverse_interface_capacitance_m2_per_F": 9.5, "added_oxide_thickness_A": 3.3, "notes_on_the_results": {"warnings": ["So high a permittivity rests on a soft mode, and is very sensitive to the lattice and the temperature."]}}, "with_frozen_ions": {"method": "r²SCAN+rVV10, on 6×6 k-points with 0.026 eV of Fermi–Dirac smearing. A charged sheet over the film draws in 3×10¹² electrons per cm², and the values come from a straight line through the potential's change in the film. The ions are frozen.", "program": "Our DFT code (PAW, 500 eV)", "known_error": "The permittivity was 5% too high on average, against 36 measured crystals. This inverse capacitance wasn't compared with measurements. A k-mesh twice as fine moved it by up to 0.3 m²/F on ten electrodes. VASP repeated it within 0.5 on five of the six stacks that had a value in both codes.", "errors_from_the_lines_bend_and_any_leak_alone": {"permittivity": 0.02, "inverse_capacitance_m2_per_F": 0.08}, "electronic_permittivity": 5.34, "inverse_interface_capacitance_m2_per_F": 10.3, "added_oxide_thickness_A": 3.6}, "bulk_crystal": {"method": "The dielectric response of the film's bulk crystal in r²SCAN+rVV10, along the film's normal, at 0 K and in a fixed cell", "program": "our DFT code", "known_error": "Against measurements, the electronic value was 5% too high on average (41 crystals). The static one was a median of 5% off (43), but up to 60% too high where a mode is soft, and over three times too high in rutile.", "pressure_at_this_lattice_GPa": -0.4, "static_permittivity": 37.8, "electronic_permittivity": 5.33}, "structure": {"about": "As relaxed above. The first 72 atoms are the film's.", "cell_in_the_plane_A": [[0.0, 6.223], [-5.389, -3.111]], "symbols": "O Zr O O Zr O O Zr O O Zr O O Zr O O Zr O O Zr O O Zr O O Zr O O Zr O O Zr O O Zr O O Zr O O Zr O O Zr O O Zr O O Zr O O Zr O O Zr O O Zr O O Zr O O Zr O O Zr O O Zr O S W S S W S S W S S W S", "positions_A": "-1.79 1.04 34.14; -3.59 2.07 33.36; -3.59 0.00 32.62; -3.59 2.07 31.21; -3.59 0.00 30.47; -1.79 1.04 29.74; -3.59 0.00 28.26; -1.79 1.04 27.53; -3.59 2.07 26.80; -1.79 1.04 25.34; -3.59 2.07 24.60; -3.59 0.00 23.87; -3.59 2.07 22.40; -3.59 0.00 21.67; -1.79 1.04 20.94; -3.59 0.00 19.48; -1.79 1.03 18.75; -3.59 2.07 18.01; -1.79 1.04 16.54; -3.59 2.07 15.80; -3.58 0.00 15.06; -3.59 2.07 13.65; -3.59 -0.01 12.92; -1.78 1.04 12.15; -3.59 4.15 34.14; 0.00 2.07 33.36; -5.38 3.11 32.62; -5.38 -1.04 31.21; 0.00 0.00 30.47; -3.59 4.15 29.74; 0.00 0.00 28.26; -3.59 -2.08 27.53; 0.00 2.07 26.80; -3.59 -2.08 25.34; -5.38 -1.04 24.60; 0.00 0.00 23.87; -5.38 -1.04 22.41; 0.00 0.00 21.67; -3.59 -2.08 20.94; 0.00 0.00 19.48; -3.59 -2.08 18.75; -5.38 -1.04 18.02; -3.59 -2.07 16.54; 0.00 2.07 15.81; 0.00 6.22 15.06; -5.38 -1.04 13.67; 0.01 0.01 12.92; -3.60 -2.07 12.15; -5.38 1.04 34.14; -1.79 5.18 33.36; -1.79 3.11 32.62; -1.79 5.18 31.21; -1.79 3.11 30.47; -5.38 1.04 29.74; -1.79 3.11 28.26; 0.00 4.15 27.53; -1.79 -1.04 26.80; 0.00 4.15 25.34; -1.79 5.18 24.60; -1.79 3.11 23.87; -1.79 5.18 22.41; -1.79 3.11 21.67; 0.00 4.15 20.94; -1.79 3.11 19.48; 0.00 4.15 18.75; -1.79 5.18 18.01; -5.38 1.03 16.54; -1.79 -1.04 15.80; -1.80 3.11 15.06; -1.79 -1.04 13.65; -1.79 3.11 12.92; 0.00 4.13 12.15; -5.38 -1.04 6.00; -4.48 3.63 7.58; -5.38 -1.04 9.17; -5.38 2.08 6.00; -4.49 0.52 7.58; -5.38 2.08 9.16; -2.70 0.52 6.00; -1.79 5.18 7.58; -2.70 0.51 9.16; -2.69 3.62 6.00; -1.79 2.07 7.58; -2.68 3.62 9.16"}, "run_times": ["structure search with the learned potential PET-MAD and D3 (96 atoms): 183 s on 16 vCPUs (Intel Xeon).", "r²SCAN+rVV10 relaxation of the stack in our DFT code (84 atoms): 175 s on 16 vCPUs (AMD EPYC).", "r²SCAN+rVV10 gating of the stack with frozen ions in our DFT code (84 atoms): 214 s on 16 vCPUs (AMD EPYC).", "r²SCAN+rVV10 gating of the stack with relaxed ions in our DFT code (84 atoms): 977 s on 16 vCPUs (AMD EPYC).", "r²SCAN+rVV10 dielectric response of the bulk crystal in our DFT code (3 atoms): 14 s on 16 vCPUs (AMD EPYC)."]}